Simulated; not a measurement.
{"material": "amorphous SiO₂/largely crystalline HfO₂ with an oxide layer of 75% Ti and 25% Yb", "family": "dipole layers between amorphous silica and largely crystalline hafnia", "design": {"dopant": "Ti", "codopant": "Yb", "share": 25}, "added_cations_1e14_per_cm2": {"Ti": 5.44, "Yb": 1.81}, "method": "Learned potentials made this structure. NEP89 quenched the two films, and PET-MAD relaxed them, and then, with every mass set to 25 u, melted the middle of the stack at 5000 K, held it at 3200 K for 4.5 ps, cooled it to 1400 K in 9 ps and then to 100 K, and relaxed it. r²SCAN in VASP at 420 eV (PAW, Γ point, dipole correction) then relaxed it for up to 12 steps, towards 0.12 eV/Å. Atoms tagged 0 stayed where the potentials put them, and those tagged 2 moved as one body. A threshold shift is the vacuum step of a blank, which is the same stack with a layer of HfO₂, less this stack's. The learned potential is poor for open 4f shells, so it melted Lu in place of Yb, and only the DFT relaxation tells the two apart. There Yb is trivalent, with its 4f electrons held in the core, so their levels are left out of the gap. Our DFT code has no PAW file of Eu, Gd or Yb with 4f in the core, so VASP calculated these cells. The undoped ones are our DFT code's.", "check_against_measurements": "This method missed its check: for six elements, differences between mean shifts were 0.32 V off, where 0.25 was allowed and predicting no change gives 0.44. That supports a large change's direction, and not its size. The other quantities are unchecked. Measured with Ti alone, in other stacks: about +0.25 V for 1 nm of its oxide (Maeng et al., Applied Physics Letters 96, 082905, 2010). No measured shift was compared for Yb.", "limits": "There is no silicon channel, gate metal or fixed charge, and the layer was put at the interface by hand. The potentials have no explicit long-range electrostatics. PET-MAD's energies favour large dipoles more than r²SCAN's do, so it probably exaggerates differences between layers. The slab's free faces can set its gap. The melt's height is fixed by an assumed volume for each oxide, which the added thickness mostly repeats.", "note": "This is one small glass. Its step scatters from glass to glass by 0.6 to 1.2 V, depending on the layer, so only the mean of many is a prediction. A state's shares are of its weight inside VASP's PAW spheres, and another division would give other shares.", "zero_of_the_shifts": "The blank only adds HfO₂ to HfO₂, which should shift nothing, yet its vacuum step lies 0.26 ± 0.05 V from that of the stack with no layer, for an unknown cause. So the zero of these shifts is unsure by about that much, and those from the blank were mostly more negative than the measured ones. This layer's mean shift is negative from the blank and positive from the stack with no layer, so the calculation doesn't show which way it moves a threshold.", "threshold_shift_of_all_cells_V": {"mean": -0.087, "standard_error": 0.07, "cells": 126, "mean_from_the_stack_with_no_layer": 0.182}, "r2SCAN": {"vacuum_step_hafnia_less_silica_eV": -0.927, "slab_gap_eV": 3.078, "highest_filled_state_shares": {"O": 0.93, "Si": 0.0, "Hf": 0.01, "Ti": 0.03, "Yb": 0.03}, "lowest_empty_state_shares": {"O": 0.07, "Si": 0.0, "Hf": 0.06, "Ti": 0.86, "Yb": 0.0}, "threshold_shift_V": -1.001, "largest_force_left_eV_per_angstrom": 0.086, "dopants": {"Ti": {"effective_coordination_number": 4.38, "oxygen_bond_angstrom": 1.874, "share_of_its_oxygens_on_Si": 0.33, "share_of_its_oxygens_on_Hf": 0.74}, "Yb": {"effective_coordination_number": 5.41, "oxygen_bond_angstrom": 2.19, "share_of_its_oxygens_on_Si": 0.27, "share_of_its_oxygens_on_Hf": 0.91}}, "Si_O_Si_bridges": 40, "oxygens_on_one_Si": 16, "O_O_bonds": 0}, "structure_from_the_learned_potentials": {"cell_angstrom": [10.5, 10.5, 29.0], "elements": "O O O O Si O O Si Si Si O O Si O O O O Si Si O O O O O Si Si O Si O O O O O Si Si Si O Si Si Si Si O O O O O O Si O O O O O O O O O O Si Si Si O O Si O O Si O O O Si O O O O O Hf O O Hf O O O O Hf O O O O O O O Hf O Hf O Hf O O Hf O O Hf Hf Hf Hf O Hf Hf O O Hf O O Hf O O O O O O Hf Hf O Hf O O O O O Hf Hf Hf O O Hf O Hf O O Hf O O O O Ti Ti Yb O O Ti Ti O Yb O Ti Ti O O O O O O O O O O", "tags": "10110100000110001001000101100101011111111000110110010101111011101001000121111222212212211111221112221112111221121212212121112112121222221221122211111111111111111111111", "positions_angstrom": [[8.343, 5.741, 14.075], [8.428, 9.501, 7.484], [1.435, 2.637, 9.465], [5.63, 5.878, 13.81], [6.46, 1.243, 6.007], [9.935, 9.532, 13.955], [7.334, 5.438, 5.724], [0.918, 10.482, 6.522], [5.293, 10.36, 8.252], [8.407, 6.592, 6.183], [3.147, 2.494, 6.09], [10.049, 7.496, 16.161], [6.949, 8.114, 11.186], [2.041, 4.934, 6.061], [6.105, 4.55, 7.974], [6.341, 0.931, 7.6], [4.69, 9.92, 9.762], [0.314, 2.493, 8.334], [7.405, 8.448, 8.179], [3.106, 7.534, 9.654], [0.814, 1.424, 7.244], [8.409, 8.034, 5.352], [5.873, 8.886, 7.791], [4.272, 4.303, 10.647], [0.693, 5.272, 6.928], [4.018, 8.608, 10.564], [4.477, 3.144, 13.408], [3.574, 0.929, 6.136], [9.287, 2.164, 8.728], [5.728, 2.76, 9.446], [3.861, 0.274, 7.611], [3.094, 8.874, 11.883], [2.281, 0.068, 5.624], [0.647, 9.597, 9.332], [8.002, 2.721, 16.211], [1.063, 5.335, 12.354], [0.071, 4.045, 12.663], [1.578, 6.851, 9.609], [9.257, 1.235, 10.085], [0.675, 10.352, 14.731], [3.186, 8.705, 13.529], [7.872, 6.982, 7.675], [10.147, 10.115, 5.573], [5.003, 0.852, 5.338], [7.524, 9.306, 12.123], [0.607, 8.116, 9.928], [0.218, 3.897, 7.593], [6.496, 2.387, 10.788], [2.653, 2.251, 11.666], [9.927, 5.966, 6.157], [1.153, 6.205, 8.156], [7.553, 6.699, 11.691], [7.592, 0.254, 5.347], [9.234, 3.249, 15.257], [3.555, 4.084, 8.101], [9.7, 10.252, 9.663], [5.36, 7.847, 11.093], [2.564, 4.721, 12.69], [1.516, 1.619, 10.716], [6.264, 4.364, 6.342], [3.561, 3.599, 12.056], [1.714, 0.109, 10.101], [1.239, 5.764, 10.772], [4.898, 4.13, 9.015], [10.415, 1.645, 11.227], [6.743, 2.852, 5.893], [3.355, 4.049, 6.476], [0.459, 6.555, 13.227], [0.94, 9.397, 7.726], [4.732, 4.597, 5.787], [8.635, 9.6, 5.875], [7.556, 8.487, 9.756], [4.577, 9.552, 21.847], [8.051, 3.385, 17.713], [0.388, 10.462, 16.318], [4.449, 0.71, 16.267], [9.512, 7.384, 14.367], [7.346, 0.805, 23.607], [2.048, 9.55, 21.641], [0.806, 2.552, 23.229], [7.346, 7.808, 23.618], [8.488, 7.762, 19.998], [7.346, 4.301, 23.613], [4.903, 4.306, 23.655], [4.424, 0.781, 18.3], [4.902, 7.8, 23.658], [4.581, 2.554, 21.842], [8.694, 9.377, 18.041], [8.483, 0.916, 19.741], [4.096, 4.769, 16.127], [3.145, 4.302, 19.971], [0.82, 0.426, 19.24], [6.051, 2.553, 23.236], [9.824, 9.551, 21.85], [4.405, 4.434, 18.375], [3.192, 7.8, 20.064], [7.017, 2.604, 19.451], [4.904, 0.804, 23.658], [7.297, 6.061, 21.658], [6.05, 9.552, 23.239], [8.489, 4.245, 20.029], [0.806, 8.043, 19.272], [6.427, 2.155, 13.424], [0.801, 6.053, 23.232], [1.7, 2.456, 19.452], [9.748, 0.638, 17.842], [5.637, 6.038, 18.138], [3.463, 7.802, 22.127], [6.045, 6.053, 23.239], [5.912, 4.268, 19.846], [4.737, 7.607, 16.257], [8.71, 7.804, 22.14], [3.008, 2.585, 17.911], [7.296, 9.554, 21.654], [7.053, 6.065, 19.582], [4.58, 6.054, 21.839], [10.158, 4.306, 23.66], [0.691, 1.392, 14.136], [2.099, 7.806, 23.605], [5.759, 9.531, 17.931], [9.826, 6.056, 21.846], [9.66, 7.528, 18.117], [7.194, 9.574, 19.486], [3.165, 0.857, 20.002], [3.466, 4.304, 22.124], [0.644, 4.218, 19.907], [5.962, 0.837, 19.67], [2.053, 2.555, 21.641], [5.978, 7.869, 19.799], [2.099, 4.299, 23.598], [1.781, 6.048, 19.554], [3.468, 0.803, 22.124], [8.714, 4.304, 22.139], [10.159, 0.804, 23.658], [9.828, 2.556, 21.846], [0.804, 9.55, 23.231], [3.049, 7.141, 14.074], [8.716, 0.804, 22.136], [2.099, 0.8, 23.595], [8.427, 5.946, 18.12], [4.499, 7.774, 18.383], [2.05, 6.059, 21.645], [10.157, 7.801, 23.662], [7.301, 2.558, 21.652], [0.352, 5.774, 18.113], [4.322, 6.306, 15.072], [7.094, 5.437, 12.889], [5.682, 9.508, 15.677], [7.696, 8.592, 14.737], [8.237, 1.156, 16.547], [9.737, 4.329, 18.598], [1.993, 9.5, 19.613], [10.498, 2.607, 18.149], [4.397, 2.729, 15.745], [3.17, 9.512, 18.207], [9.951, 2.626, 13.669], [8.044, 10.01, 13.684], [6.592, 2.994, 15.35], [8.467, 1.598, 13.266], [6.982, 3.628, 11.891], [3.137, 6.144, 18.146], [7.764, 1.418, 10.551], [5.597, 1.491, 11.758], [5.476, 2.66, 17.885], [4.606, 9.21, 13.975], [1.986, 9.563, 14.243], [6.545, 0.414, 14.294]]}, "structure_after_r2SCAN": {"cell_angstrom": [10.5, 10.5, 29.0], "elements": "O O O O Si O O Si Si Si O O Si O O O O Si Si O O O O O Si Si O Si O O O O O Si Si Si O Si Si Si Si O O O O O O Si O O O O O O O O O O Si Si Si O O Si O O Si O O O Si O O O O O Hf O O Hf O O O O Hf O O O O O O O Hf O Hf O Hf O O Hf O O Hf Hf Hf Hf O Hf Hf O O Hf O O Hf O O O O O O Hf Hf O Hf O O O O O Hf Hf Hf O O Hf O Hf O O Hf O O O O Ti Ti Yb O O Ti Ti O Yb O Ti Ti O O O O O O O O O O", "tags": "10110100000110001001000101100101011111111000110110010101111011101001000121111222212212211111221112221112111221121212212121112112121222221221122211111111111111111111111", "positions_angstrom": [[8.389, 5.701, 14.011], [8.428, 9.501, 7.484], [1.428, 2.64, 9.467], [5.665, 5.803, 13.618], [6.46, 1.243, 6.007], [10.022, 9.494, 13.774], [7.334, 5.438, 5.724], [0.918, 10.482, 6.522], [5.293, 10.36, 8.252], [8.407, 6.592, 6.183], [3.147, 2.494, 6.09], [10.174, 7.469, 15.951], [6.973, 8.083, 11.147], [2.041, 4.934, 6.061], [6.105, 4.55, 7.974], [6.341, 0.931, 7.6], [4.715, 9.916, 9.753], [0.314, 2.493, 8.334], [7.405, 8.448, 8.179], [3.169, 7.517, 9.523], [0.814, 1.424, 7.244], [8.409, 8.034, 5.352], [5.873, 8.886, 7.791], [4.304, 4.309, 10.635], [0.693, 5.272, 6.928], [4.062, 8.56, 10.475], [4.512, 3.098, 13.338], [3.574, 0.929, 6.136], [9.287, 2.164, 8.728], [5.673, 2.714, 9.392], [3.861, 0.274, 7.611], [3.096, 8.781, 11.762], [2.281, 0.068, 5.624], [0.671, 9.579, 9.335], [8.081, 2.658, 16.002], [1.109, 5.3, 12.264], [0.08, 4.028, 12.481], [1.64, 6.848, 9.569], [9.249, 1.195, 10.056], [0.76, 10.308, 14.547], [3.238, 8.619, 13.392], [7.872, 6.982, 7.675], [10.147, 10.115, 5.573], [5.003, 0.852, 5.338], [7.516, 9.3, 12.062], [0.675, 8.103, 9.942], [0.218, 3.897, 7.593], [6.481, 2.315, 10.702], [2.681, 2.227, 11.624], [9.927, 5.966, 6.157], [1.153, 6.205, 8.156], [7.633, 6.685, 11.634], [7.592, 0.254, 5.347], [9.308, 3.222, 15.055], [3.555, 4.084, 8.101], [9.718, 10.218, 9.65], [5.395, 7.781, 10.999], [2.576, 4.66, 12.683], [1.523, 1.606, 10.701], [6.264, 4.364, 6.342], [3.586, 3.57, 12.016], [1.729, 0.104, 10.084], [1.371, 5.732, 10.708], [4.898, 4.13, 9.015], [10.407, 1.616, 11.208], [6.743, 2.852, 5.893], [3.355, 4.049, 6.476], [0.48, 6.53, 13.095], [0.94, 9.397, 7.726], [4.732, 4.597, 5.787], [8.635, 9.6, 5.875], [7.599, 8.488, 9.739], [4.702, 9.471, 21.569], [8.134, 3.302, 17.506], [0.5, 10.421, 16.132], [4.562, 0.616, 16.062], [9.544, 7.356, 14.206], [7.471, 0.725, 23.329], [2.173, 9.469, 21.363], [0.931, 2.471, 22.951], [7.47, 7.727, 23.34], [8.616, 7.674, 19.736], [7.47, 4.22, 23.335], [5.027, 4.225, 23.377], [4.568, 0.667, 18.082], [5.027, 7.719, 23.38], [4.706, 2.473, 21.564], [8.828, 9.308, 17.82], [8.606, 0.85, 19.482], [4.21, 4.688, 15.959], [3.264, 4.2, 19.702], [0.938, 0.366, 18.985], [6.176, 2.472, 22.958], [9.949, 9.471, 21.572], [4.552, 4.372, 18.147], [3.315, 7.718, 19.805], [7.116, 2.521, 19.223], [5.029, 0.724, 23.38], [7.422, 5.98, 21.38], [6.174, 9.471, 22.961], [8.607, 4.178, 19.776], [0.93, 7.962, 19.018], [6.45, 2.103, 13.321], [0.925, 5.972, 22.954], [1.83, 2.392, 19.177], [9.842, 0.582, 17.637], [5.766, 5.968, 17.904], [3.588, 7.721, 21.848], [6.17, 5.972, 22.961], [6.046, 4.203, 19.596], [4.829, 7.518, 16.064], [8.835, 7.723, 21.862], [3.087, 2.518, 17.604], [7.42, 9.473, 21.376], [7.188, 5.984, 19.321], [4.705, 5.974, 21.561], [10.283, 4.225, 23.382], [0.764, 1.348, 13.946], [2.224, 7.725, 23.327], [5.88, 9.444, 17.705], [9.951, 5.975, 21.568], [9.782, 7.457, 17.891], [7.319, 9.484, 19.237], [3.292, 0.797, 19.727], [3.591, 4.223, 21.846], [0.78, 4.148, 19.64], [6.101, 0.734, 19.437], [2.177, 2.474, 21.363], [6.115, 7.788, 19.552], [2.224, 4.218, 23.32], [1.904, 5.973, 19.295], [3.592, 0.722, 21.846], [8.838, 4.224, 21.86], [10.284, 0.723, 23.38], [9.953, 2.475, 21.568], [0.929, 9.469, 22.953], [3.056, 7.07, 13.945], [8.841, 0.723, 21.858], [2.224, 0.72, 23.317], [8.55, 5.882, 17.857], [4.623, 7.688, 18.163], [2.174, 5.978, 21.367], [10.282, 7.72, 23.384], [7.426, 2.477, 21.374], [0.475, 5.719, 17.866], [4.371, 6.22, 14.898], [7.178, 5.365, 12.784], [5.785, 9.401, 15.473], [7.792, 8.566, 14.628], [8.361, 1.09, 16.304], [9.859, 4.257, 18.343], [2.104, 9.427, 19.354], [10.624, 2.535, 17.898], [4.332, 2.627, 15.606], [3.306, 9.422, 17.958], [10.002, 2.574, 13.47], [8.128, 10.02, 13.58], [6.652, 2.944, 15.191], [8.483, 1.565, 13.123], [7.012, 3.551, 11.78], [3.268, 6.066, 17.917], [7.728, 1.324, 10.448], [5.578, 1.436, 11.686], [5.554, 2.556, 17.706], [4.697, 9.066, 13.782], [2.093, 9.542, 14.098], [6.602, 0.37, 14.172]]}, "run_times": ["melt and quench of 2 cells with the learned potential PET-MAD, 64 runs (167 atoms): 2,597 to 5,814 s each on 4 vCPUs (AMD EPYC, Intel Xeon).", "r²SCAN relaxation in VASP, 128 runs (167 atoms): 1,083 to 16,173 s each on 16 vCPUs (AMD EPYC, Intel Xeon).", "HSE06 single point in VASP, 4 runs (167 atoms): 1,856 to 2,210 s each on 16 vCPUs (AMD EPYC, Intel Xeon)."]}